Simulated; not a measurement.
{"formula": "CsPbBr3", "space_group": "Pnma", "property": "surface energy and band edges", "of": {"face": "(0 1 0)", "terminations": ["Br, with Pb at 0.42 Å beneath it as cut", "CsBr, with Br at 2.51 Å beneath it as cut"]}, "method": {"name": "r²SCAN+rVV10 on a slab, with HSE06 for the band edges that are marked so", "program": "dft", "known_error": "We haven't tested such a face's values against measurement."}, "notes": ["The cut breaks 9.0 Cs–Br (3.62 to 3.90 Å) and 3.0 Pb–Br (2.98 Å) bonds per nm², for the two new faces together.", "The slab's two sides differ, so its energy and stress are their means, and any pair of numbers is in the order of the terminations.", "The slab is bare and stoichiometric. A learned potential (PET-OMat) chose its cut and starting positions, from which r²SCAN+rVV10 relaxed it, with its middle held. A reconstruction may have been missed.", "The remaining notes are on the crystal's structure and ground state.", "A real form can lie above another if it is made at high pressure or temperature. DFT can also misrank two forms, as r²SCAN puts rutile above anatase, and hcp Co above bcc.", "Without spin–orbit coupling, the gap in r²SCAN+rVV10 of a halide of Tl or Pb is typically about 10% too narrow.", "With spin–orbit coupling a gap in r²SCAN+rVV10 is usually too narrow, so it needn't be nearer the real one than the gap without."], "caution": "The crystal's structure or ground state is in some doubt; see the notes after the results.", "values": {"mean_surface_energy_J_per_m2": 0.23, "ionisation_energy_eV": null, "electron_affinity_eV": null, "mean_tensile_surface_stress_averaged_over_directions_N_per_m": 0.0, "outer_atoms_move_out_from_slab_middle_A": [{"Br": -0.27}, {"Cs": -0.28, "Br": 0.06}]}, "structure": {"cell": {"a": 8.435, "b": 11.732, "c": 7.909}, "sites": [["Cs", "4c", 0.0725, 0.25, 0.4746], ["Pb", "4a", 0, 0, 0], ["Br", "4c", 0.4957, 0.25, 0.5696], ["Br", "8d", 0.196, 0.5361, 0.6892]], "relaxed_in": "r²SCAN+rVV10", "starting_structure": "a measured one from the Crystallography Open Database", "slab": {"atoms": 40, "thickness_A": 23.5, "surface_cell": {"a": 7.91, "b": 8.44, "gamma": 90.0}}}, "measured": ["The measured ionisation energy is 6.53 eV, from a fit of the calculated density of states, by ultraviolet photoemission, on a film (Tao et al., arXiv:1902.06646, 2019)."], "ground_state": {"method": "r²SCAN+rVV10", "program": "dft", "energy_above_hull_meV_per_atom": 14, "magnetic_order": "none"}, "notes_on_the_results": {"notes": ["Once relaxed, the slab seems to have an electric field inside, which tilts its levels from one face to the other. So its levels are unreliable, and aren't given as values.", "The values leave out spin–orbit coupling, which takes the crystal's gap from 2.33 to 1.24 eV, and can move both band edges.", "Another cut of this face gives 0.31 J/m².", "The remaining notes are on the crystal's structure and ground state.", "The crystal lies 14 meV per atom above another structure of this formula, one from the Materials Project in space group Pnma too but with its atoms arranged differently."]}, "run_times": {"this_property": ["The learned potential PET-OMat, first guess at the structure, which DFT may not use (20 atoms): 12 s on 4 vCPUs (Intel Xeon).", "The learned potential PET-OMat, screening and relaxations of candidate slabs, 3 runs (at most 128 atoms): from 32 s (1 face) to 5.5 min (13 faces) on 16 vCPUs (Intel Xeon), summing to 7.2 min.", "r²SCAN+rVV10 relaxation in a fixed cell, 3 runs (cell with vacuum): from 1.7 min (20 atoms, 6 k-points, 5 steps) to 6.3 min (40 atoms, 4 k-points, 6 steps) on 4 vCPUs, summing to 11 min.", "r²SCAN+rVV10 single point (40 atoms, 6 k-points, cell with vacuum): 29 s on 16 vCPUs (Intel Xeon Platinum 8488C).", "r²SCAN+rVV10 single point, 5 runs: from 12 s (20 atoms, 18 k-points) to 73 s (40 atoms, 6 k-points, cell with vacuum) on 4 vCPUs (Intel Xeon), summing to 2.9 min.", "r²SCAN+rVV10 single point, 6 runs (cell with vacuum): from 19 s (20 atoms, 9 k-points) to 57 s (60 atoms, 6 k-points) on 16 vCPUs (Intel Xeon), summing to 3.4 min.", "r²SCAN+rVV10 single point, 2 runs (20 atoms, 4 k-points, cell with vacuum): 34 to 41 s each on 4 vCPUs (Intel Xeon).", "r²SCAN+rVV10 relaxation in a fixed cell, 4 runs (cell with vacuum): from 19 s (40 atoms, 6 k-points, 5 steps) to 87 s (60 atoms, 4 k-points, 5 steps) on 16 vCPUs, summing to 3.5 min.", "r²SCAN+rVV10 single point with band energies, 3 runs (cell with vacuum): from 86 s (40 atoms, 9 k-points, bands at 16 k-points) to 2.4 min (60 atoms, 6 k-points, bands at 14 k-points) on 16 vCPUs (Intel Xeon), summing to 5.4 min.", "r²SCAN+rVV10 single point with band energies, 2 runs (20 atoms, bands at 1 k-point): 16 s (12 k-points) and 25 s (18 k-points) on 4 vCPUs (Intel Xeon).", "HSE06 single point with band energies (20 atoms, 18 k-points, bands at 1 k-point): 31 s on 32 vCPUs (Intel Xeon).", "HSE06 single point, 3 runs (4 k-points, cell with vacuum): from 43 s (20 atoms) to 3.4 min (40 atoms) on 16 vCPUs (Intel Xeon), summing to 5.0 min.", "Together these used 8.0 vCPU-hours.", "These runs were for 4 cuts of its faces together."]}}